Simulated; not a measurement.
{"formula": "MnGe2O6", "space_group": "P4_2/mnm", "property": "lattice thermal conductivity", "of": {"temperature_K": 600}, "method": {"name": "the phonons' Boltzmann equation with three-phonon, four-phonon and isotope scattering but none by spins, and wave-like tunnelling between branches, on forces from r²SCAN+U", "program": "The DFT code, phono3py 4.13 and FourPhonon 1.3, with our own scripts for the force constants", "known_error": "In our test of r²SCAN near 300 K on 44 crystals that are bonded in three dimensions, it lay typically 13% above single crystals' measured values and 50% above polycrystals', and one in ten was off by a factor of 2. None of those was a metal or a magnet, or held hydrogen."}, "notes": ["The conductivity is a mean over directions, for the perfect lattice as it is at 0 K, whether or not that survives to this temperature.", "The force constants were fitted to the forces in 66 randomly displaced supercells, with Born charges found by perturbation theory with PBEsol+U, on the crystal as relaxed in that, with a U of 3.9 eV on Mn.", "The forces are those of the ferromagnetic state that was calculated, at 0 K. Heat that the spins carry is left out, and so is their scattering of phonons. That scattering would lower the lattice's part, above all where the spins are disordered. In our test at 300 K, MnF₂, MnO and MnTe, and NiO and Fe₂O₃ with a U, came out at 0.7 to 1.4 times their measured conductivities, but Cr₂O₃ at 3.4 times.", "The strongest bonds set the cubic forces' share, which says little of a loosely held atom.", "The carriers' medians are weighted by the heat that each mode carries, and that of the free path needn't be the product of the other two. These medians follow whichever modes still carry the heat, so more scattering can raise them.", "Branches are counted from the lowest at each wavevector.", "The phonons' mesh has 405 wavevectors, and a listed mode's share of the heat is that of all its equivalent wavevectors together. The modes nearest Γ also stand for the longer waves that the mesh misses, so their shares, and those of the lowest frequencies, depend on the mesh.", "Tunnelling between branches is in the conductivity, and is left out of the shares of the heat and of the medians.", "The crystal is taken as perfectly ordered, and any mixing of its elements on one kind of site, as in a solid solution, would usually lower the conductivity, and greatly if their masses differ widely.", "An element's sites are numbered in the order in which the structure lists them.", "The heat capacity and the diffusivity too are the vibrations' alone.", "Wavevectors q are in the reciprocal axes of the conventional cell.", "The remaining notes are on the crystal's structure and ground state.", "In our tests on oxides, the gap in r²SCAN with a U missed measured ones by 0.5 eV on average, and was about as often too wide as too narrow.", "r²SCAN+U can choose the wrong magnetic order, or give one to a crystal that really has none."], "structure": {"cell": {"a": 4.403, "c": 8.645}, "sites": [["Mn", "2a", 0, 0, 0], ["Ge", "4e", 0, 0, 0.3334], ["O", "4f", 0.3065, 0.3065, 0], ["O", "8j", 0.3059, 0.3059, 0.3322]], "relaxed_in": "r²SCAN+U (U = 1.7 eV on Mn)", "starting_structure": "a calculated one from the Alexandria database"}, "values": {"conductivity_W_per_m_K": 16, "conductivity_by_axis_W_per_m_K": {"a": 14, "b": 14, "c": 20}, "isotopically_pure_conductivity_W_per_m_K": 16, "conductivity_in_100_nm_grains_W_per_m_K": 11, "conductivity_by_axis_within_one_100_nm_grain_W_per_m_K": {"a": 10, "b": 10, "c": 13}, "frequency_below_which_heat_is_carried_in_100_nm_grains_cm-1": {"50%": 153, "90%": 332}, "percent_of_heat_by_the_lowest_three_branches_in_100_nm_grains": 55, "lattice_thermal_diffusivity_mm2_per_s": 4.0, "isochoric_heat_capacity_MJ_per_m3_K": 3.99, "heat_carriers": {"median_free_path_nm": 31, "median_speed_km_per_s": 4.6, "median_lifetime_ps": 5.7, "percent_of_heat_capacity_that_carries_half_the_heat": 1.0}, "frequency_below_which_heat_is_carried_cm-1": {"50%": 123, "90%": 291}, "percent_of_heat_by_frequency_cm-1": {"0 to 50": 9, "50 to 100": 28, "100 to 150": 25, "150 to 200": 17, "200 to 250": 7, "250 to 300": 6, "300 to 350": 3, "350 to 400": 2, "over 400": 4}, "percent_of_heat_by_branch": {"1": 30, "2": 16, "3": 21, "4": 3, "5": 7, "6": 1, "7 to 54": 22}, "modes_that_carry_the_most_heat": [{"branch": 3, "at": "q = (0, 0, 1/5)", "equivalent_wavevectors": 2, "frequency_cm-1": 75, "speed_km_per_s": 9.7, "lifetime_ps": 44, "percent_of_heat": 5.5}, {"branch": 3, "at": "q = (1/9, 0, 1/5)", "equivalent_wavevectors": 8, "frequency_cm-1": 101, "speed_km_per_s": 8.9, "lifetime_ps": 12, "percent_of_heat": 4.7}, {"branch": 1, "at": "q = (1/9, 0, 0)", "equivalent_wavevectors": 4, "frequency_cm-1": 44, "speed_km_per_s": 5.1, "lifetime_ps": 44, "percent_of_heat": 3.5}, {"branch": 3, "at": "q = (1/9, 0, 0)", "equivalent_wavevectors": 4, "frequency_cm-1": 63, "speed_km_per_s": 7.3, "lifetime_ps": 17, "percent_of_heat": 2.8}, {"branch": 1, "at": "q = (1/9, 1/9, 1/5)", "equivalent_wavevectors": 8, "frequency_cm-1": 56, "speed_km_per_s": 4.4, "lifetime_ps": 28, "percent_of_heat": 2.5}, {"branch": 1, "at": "q = (1/9, 0, 1/5)", "equivalent_wavevectors": 8, "frequency_cm-1": 54, "speed_km_per_s": 4.6, "lifetime_ps": 22, "percent_of_heat": 2.4}, {"branch": 5, "at": "q = (1/9, 0, 2/5)", "equivalent_wavevectors": 8, "frequency_cm-1": 162, "speed_km_per_s": 8.7, "lifetime_ps": 6.5, "percent_of_heat": 1.9}, {"branch": 1, "at": "q = (1/9, 1/9, 0)", "equivalent_wavevectors": 4, "frequency_cm-1": 39, "speed_km_per_s": 3.4, "lifetime_ps": 61, "percent_of_heat": 1.8}], "heat_capacity_weighted_anharmonic_linewidth_percent_of_frequency": 2.0, "cubic_forces_at_classical_thermal_displacements_percent_of_harmonic": 16, "four_phonon_percent_of_heat_carrying_phonons_scattering": 6, "tunnelling_percent_of_conductivity": 5}, "ground_state": {"method": "r²SCAN+U", "program": "dft", "energy_above_hull_meV_per_atom": 0, "magnetic_order": "ferromagnetic"}, "notes_on_the_results": {"notes": ["The conductivity would be 6% higher without four-phonon scattering, and 1% higher in the relaxation-time approximation.", "Our own correction for the longest sound waves, which phono3py's mesh samples poorly, gives 12% of the conductivity.", "The grains' walls are taken to scatter every phonon. The conductivity in grains includes 0.85 W/(m K) of tunnelling, which was calculated again with the walls' scattering added to the modes' widths. The values by axis within one grain include tunnelling.", "Tunnelling isn't calculated again for the mean values without four-phonon scattering and with one isotope of each element, but is held at 0.85 W/(m K).", "By the fitted force constants, the lowest optical mode at Γ is 153 cm⁻¹, moving the atoms mostly perpendicular to c, with 100% of its kinetic energy on O (67% on O2 and 33% on O1); and the lowest mode of the waves that double the cell, at Z, is 93 cm⁻¹, moving the atoms mostly perpendicular to c, with 56% of its kinetic energy on Ge, 26% on O (17% on O2) and 17% on Mn. A mode can be low because its atoms are heavy, so these shares needn't show which atom is held most loosely.", "A separate calculation of its harmonic spectrum, by frozen waves, found no imaginary mode at its own wavevectors.", "The remaining notes are on the crystal's structure and ground state.", "The gap depends on the magnetic order: on the k-points of the final runs in r²SCAN+U, an order with opposed spins at +0.8 meV per Mn has a gap about 0.4 eV wider than the given order's."]}, "run_times": {"this_property": ["Drawing of randomly displaced supercells: 2 s on 4 vCPUs (AMD EPYC).", "r²SCAN+U single point, 70 runs (spin-polarised): from 10 s (54 atoms, 12 k-points) to 95 s (90 atoms, 3×3×3 k-mesh) on 16 vCPUs (AMD EPYC), summing to 34 min.", "PBEsol+U single point, 3 runs (18 atoms, spin-polarised): from 9 s (75 k-points) to 22 s (288 k-points) on 4 vCPUs (AMD EPYC), summing to 49 s.", "PBEsol+U relaxation (18 atoms, 128 k-points, spin-polarised, 7 steps): 11 s on 16 vCPUs (AMD EPYC).", "PBEsol+U single point with band energies (18 atoms, 216 k-points, bands at 92 k-points, spin-polarised): 15 s on 16 vCPUs (AMD EPYC).", "PBEsol+U single point with band energies, 5 runs (18 atoms, 216 k-points, spin-polarised): from 19 s (bands at 11 k-points) to 20 s (bands at 12 k-points) on 4 vCPUs (AMD EPYC), summing to 96 s.", "PBEsol+U DFPT permittivity and Born charges with their ground state (18 atoms, 128 k-points, further k-points of its own for the field's response, spin-polarised): 67 s on 16 vCPUs (AMD EPYC).", "phono3py and FourPhonon, phonon Boltzmann transport with three-phonon scattering and randomly sampled four-phonon processes, after a fit of force constants to given forces (18 atoms, 405 three-phonon q-points): 2.7 min on 16 vCPUs (AMD EPYC).", "Together these used 10 vCPU-hours."]}}